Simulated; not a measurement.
{"formula": "Hg2Ni2SF6", "space_group": "Fd-3m", "property": "Bader charges", "method": {"name": "r²SCAN+U (U = 2.4 eV on Ni), with Bader's analysis of the density", "program": "our DFT code", "known_error": "In our tests on over 100 crystals, our DFT code's and VASP's mean charges of an element differed by 0.01 e in the median, and by about 0.3 e at most, in perchlorates, where our DFT code's match a calculation with all the electrons."}, "notes": ["A Bader charge is not an oxidation state: in a salt it's usually smaller, and in an alloy it also counts how the atoms share the space.", "Our own script averages the atoms' charges, and gives any maximum of the density on a bond between two like atoms of a non-metal or metalloid to those atoms.", "The values leave out spin–orbit coupling.", "The remaining notes are on the crystal's structure and ground state.", "In our tests on five chlorides and bromides, the gap in r²SCAN with a U was up to 1.5 eV too narrow. We have tested no fluoride, whose gap may be several eV too narrow.", "r²SCAN+U can choose the wrong magnetic order, or give one to a crystal that really has none."], "structure": {"origin_choice": 2, "cell": {"a": 10.731}, "sites": [["Hg", "16c", 0, 0, 0], ["Ni", "16d", 0.5, 0.5, 0.5], ["S", "8a", 0.125, 0.125, 0.125], ["F", "48f", 0.4309, 0.125, 0.125]], "relaxed_in": "r²SCAN+U (U = 2.4 eV on Ni)", "starting_structure": "a calculated one from the Materials Project"}, "values": {"mean_charges_e": {"Hg": 0.97, "Ni": 1.51, "S": -0.34, "F": -0.77}, "mean_basin_volumes_Å3": {"Hg": 19.1, "Ni": 9.1, "S": 19.3, "F": 13.1}}, "ground_state": {"method": "r²SCAN+U", "program": "our DFT code", "energy_above_hull_meV_per_atom": 0, "magnetic_order": "antiferromagnetic"}, "run_times": {"this_property": ["Our DFT code, r²SCAN+U single point with Bader charges (22 atoms, 5×5×5 k-mesh, spin-polarised): 39 s on 16 vCPUs (AMD EPYC)."]}}